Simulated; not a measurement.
{"formula": "Ca3Al2O6", "space_group": "I4/mmm", "property": "point defect", "of": {"defect": "O vacancy", "site": ["O", "8g", 0, 0.5, 0.0832]}, "method": {"name": "DD-RSH-CAM supercell at one k-point, with the atoms held where r²SCAN left them after a search in PBEsol, and corrected for its size", "program": "VASP 6.6.1, with our DFT code for the band gap and the permittivities, and pydefect 0.10.1 for the correction", "known_error": "Seven anion vacancies' levels were 0.2 eV from measured ones on average."}, "notes": ["The remaining notes are on the crystal's structure and ground state.", "The gap in r²SCAN is typically 20 to 30% too narrow, by our tests."], "caution": "Some of these results are doubtful; see the notes after them.", "structure": {"cell": {"a": 3.655, "c": 18.892}, "sites": [["Ca", "2a", 0, 0, 0], ["Ca", "4e", 0, 0, 0.1829], ["Al", "4e", 0, 0, 0.3975], ["O", "4e", 0, 0, 0.3031], ["O", "8g", 0, 0.5, 0.0832]], "relaxed_in": "r²SCAN", "starting_structure": "a calculated one from the Open Quantum Materials Database"}, "values": {"host_band_gap_eV": 5.88, "stable_charges": [2, 1, 0, -1, -2], "transition_levels": [{"charges": "+2/+1", "above_valence_band_eV": 4.16, "below_conduction_band_eV": 1.72}, {"charges": "+1/0", "above_valence_band_eV": 4.29, "below_conduction_band_eV": 1.6}, {"charges": "0/-1", "above_valence_band_eV": 4.8, "below_conduction_band_eV": 1.08}, {"charges": "-1/-2", "above_valence_band_eV": 5.38, "below_conduction_band_eV": 0.5}]}, "ground_state": {"method": "r²SCAN", "program": "our DFT code", "energy_above_hull_meV_per_atom": 42, "magnetic_order": "none"}, "notes_on_the_results": {"notes": ["Charges from +2 to −2 were calculated, in a supercell of 99 atoms whose images lie 11.0 Å apart. There, at one mean-value k-point, away from Γ, VASP relaxed 13 defect structures with PBEsol, and then, with r²SCAN, the best at each charge that the defect held. A relaxation stops, often at its first step in the second functional, once it is predicted to gain under 4 meV more in the first or 8 meV in the second, and that gain is counted. One that runs out of steps may have up to 50 meV left. The size correction (after Kumagai and Oba) uses a static permittivity of 12.1 to 17.3 by axis. Of two sites it is on the one that is lowest at a charge of +2, by 1.71 eV in PBEsol. Its other charges were started only there, and on another site its levels may differ.", "VASP then ran DD-RSH-CAM on five of the defect's structures and on the perfect cell, with the atoms held. Those are the states that were stable in r²SCAN or might become so, and the hybrid hasn't tested any other charge. The valence-band top is the perfect cell's highest level, moved by r²SCAN's step from its k-point to the true top, and the gap of 5.9 eV is DD-RSH-CAM's by our DFT code. DD-RSH-CAM's share of exact exchange falls from 100% at short range to 30% at long range, which is the inverse of the crystal's electronic permittivity, and is half way between at 0.3 Å.", "As the Fermi level rises through the gap, the defect's charge goes from +2 to +1, then 0, then −1, then −2. (+2/+1) lies 4.16 eV above the valence-band top and 1.72 eV below the conduction-band bottom. (+1/0) lies 4.29 eV above the valence-band top and 1.60 eV below the conduction-band bottom. (0/−1) lies 4.80 eV above the valence-band top and 1.08 eV below the conduction-band bottom. (−1/−2) lies 5.38 eV above the valence-band top and 0.50 eV below the conduction-band bottom.", "Counting from the valence-band top, the study from r²SCAN's energies, in HSE06's gap of 4.2 eV, has (+2/+1) at 2.84 eV; (+1/0) at 3.08 eV; (0/−1) at 3.53 eV; (−1/−2) at 4.11 eV. That puts (+2/+1) 1.37 eV, (+1/0) 1.13 eV, (0/−1) 0.68 eV and (−1/−2) 0.10 eV below HSE06's conduction-band bottom.", "At a charge of +2, its 2 nearest Al (at first 1.86 Å away) move about 0.25 Å outwards. At a charge of +1, with one unpaired electron, its 2 nearest Al (at first 1.86 Å away) move about 0.1 Å outwards. At a charge of 0, its 2 nearest Al (at first 1.86 Å away) move by under 0.05 Å on average. At a charge of −1, with one unpaired electron, its 2 nearest Al (at first 1.86 Å away) move by under 0.05 Å on average. At a charge of −2, its 2 nearest Al (at first 1.86 Å away) move by under 0.05 Å on average.", "The charge +1 is stable by only 0.06 eV, which is within this method's error, so it may not be stable at all. In our tests on nine oxides of Zn, Cd or main-group metals, DD-RSH-CAM's gap was always wider than the measured one, by 0.7 eV on average. So this gap may be too wide, and levels may lie nearer one edge or both than is given."]}, "run_times": {"this_property": ["Our DFT code, r²SCAN DFPT permittivity and Born charges with their ground state (11 atoms, 100 k-points, further k-points of its own for the field's response): 18 s on 4 vCPUs (Intel Xeon 6975P-C).", "Our DFT code, RPA@r²SCAN dielectric matrix at one q-point with its ground state (11 atoms, 9 k-points, 1,132 empty bands, 150 eV screening cutoff): 18 s on 16 vCPUs (Intel Xeon).", "Our DFT code, DD-RSH-CAM single point (11 atoms, 49 k-points): 20 s on 16 vCPUs (AMD EPYC).", "Our DFT code, DD-RSH-CAM's screened stand-in single point with band energies (11 atoms, 49 k-points, bands at 1 k-point): 11 s on 16 vCPUs (AMD EPYC).", "Our DFT code, r²SCAN single point (11 atoms, 100 k-points): 6 s on 4 vCPUs (Intel Xeon Platinum 8488C).", "Our DFT code, HSE06 single point with band energies (11 atoms, 49 k-points, bands at 1 k-point): 10 s on 16 vCPUs (AMD EPYC).", "Our DFT code, r²SCAN single point with band energies (11 atoms, 144 k-points, bands at 4 k-points): 5 s on 4 vCPUs (Intel Xeon 6975P-C).", "Our DFT code, r²SCAN DFPT Γ-point phonons, permittivity and Born charges with their ground state (11 atoms, 100 k-points, further k-points of its own for the field's response): 15 s on 16 vCPUs (AMD EPYC).", "pydefect, finite-size charge corrections, 18 runs: 2 to 4 s each on 4 vCPUs, summing to 42 s.", "Its runs, timed or not, include those on the perfect crystal, and the semilocal search for the defect's structures."]}}